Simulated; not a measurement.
{"formula": "Rb2Au2Sn", "space_group": "C2/c", "property": "relaxed structure and formation energy", "method": {"name": "r²SCAN", "program": "our DFT code", "known_error": "On alloys and other crystals with few anions or none in our tests, it missed measured formation enthalpies by 0.05 eV per atom and volumes by 1.5% on average. Its competing phases and elements may have used any of our builds. Put on one zero, their energies agreed within 0.13 meV per atom in nine of ten, but about one magnetic run in fifty ended in another state."}, "notes": ["A learned potential took the relaxation's first steps, and DFT finished it. No distortion of lower symmetry was looked for, except any that an order of spins or orbitals brings, so the crystal may be unstable against one.", "The values with spin–orbit coupling rest on a further run, with no atom moved. All the others leave it out. In our tests on six compounds, our DFT code and VASP differed by 0.01 eV per atom on average in the coupling's effect on the formation energy.", "The hull is built from a list of measured and predicted phases of these elements, in the same method. Most of those were relaxed by a learned potential and then loosely by DFT, which in a few left the potential's cell as it was.", "In our tests the cohesive energies of 22 transition metals missed by 0.4 eV per atom on average, and a compound carries its elements' errors in proportion.", "The states at the Fermi level are averaged over about 0.1 eV.", "The formation energy is relative to bcc Rb, fcc Au and grey Sn.", "r²SCAN puts grey tin, the reference for Sn, about 0.1 eV per atom too far below white tin, the metal (against the real difference in Mehl et al., arXiv:2010.07168). So a metal's formation energy can be about 0.1 eV too high for each Sn atom, as our fit to measured intermetallics also finds, with a wide scatter. That changes its energy above the hull only where elemental Sn is a competing phase."], "structure": {"cell": {"a": 11.243, "b": 7.143, "c": 8.069, "beta": 99.99}, "sites": [["Rb", "8f", 0.1442, 0.1229, 0.126], ["Au", "8f", 0.1391, 0.3514, 0.4993], ["Sn", "4e", 0, 0.5745, 0.25]], "relaxed_in": "r²SCAN", "before_relaxation": {"source": "a calculated one from the Alexandria database", "space_group": "C2/c", "cell": {"a": 11.376, "b": 7.156, "c": 8.277, "beta": 99.97}, "sites": [["Rb", "8f", 0.146, 0.1227, 0.1315], ["Au", "8f", 0.1374, 0.3524, 0.4996], ["Sn", "4e", 0, 0.5763, 0.25]]}}, "values": {"formation_energy_eV_per_atom": -0.326, "energy_above_hull_meV_per_atom": 76, "cohesive_energy_eV_per_atom": 2.65, "band_gap_eV": 0.0, "states_at_fermi_level_per_eV_per_atom": 0.22, "unenhanced_sommerfeld_coefficient_mJ_per_K2_per_mol_of_atoms": 0.51, "density_g_per_cm3": 7.11, "volume_Å3_per_atom": 31.91, "magnetic_order": "none", "formation_energy_with_spin_orbit_eV_per_atom": -0.312, "band_gap_with_spin_orbit_eV": 0.0, "states_at_fermi_level_with_spin_orbit_per_eV_per_atom": 0.23, "dimensions_of_bonding": 3, "is_polar": false, "nearest_neighbours_Å": {"Au–Sn": 2.81, "Rb–Au": 3.4}, "neighbours": {"Rb": "6 Au at 3.40 to 3.89 Å, 4 Sn at 3.82 to 4.42 Å and 5 Rb at 3.84 to 4.40 Å", "Au": "2 Sn at 2.81 and 2.82 Å, 1 Au at 2.88 Å and 6 Rb at 3.40 to 3.89 Å [1 more Au at 3.78 Å]", "Sn": "4 Au (2 at 2.81 and 2 at 2.82 Å), 8 Rb at 3.82 to 4.42 Å and 2 Sn at 4.17 Å"}, "lowest_mixture_of_other_formulas": [{"formula": "Rb4Au7Sn2", "space_group": "R-3m", "share_of_atoms": 0.562, "formation_energy_eV_per_atom": -0.388, "structure_is_from": "the Materials Project"}, {"formula": "Rb23Au12Sn9", "space_group": "I-42m", "share_of_atoms": 0.357, "formation_energy_eV_per_atom": -0.349, "structure_is_by_analogy": true}, {"formula": "RbSn", "space_group": "I4_1/acd", "share_of_atoms": 0.081, "formation_energy_eV_per_atom": -0.374, "structure_is_from": "the Materials Project"}], "energy_above_that_mixture_meV_per_atom": 47}, "repeats": [{"of": "relaxation and ground state", "report": ["VASP relaxed Rb₂Au₂Sn again in r²SCAN, from our DFT code's structure but with its own starting spins, with VASP's own PAW files and energies of the elements. Our DFT code's values are in brackets.", "It has space group C2/c, with a = 11.245 Å (11.243 Å), b = 7.126 Å (7.143 Å), c = 8.118 Å (8.069 Å), β = 100.18° (99.99°), and no atom shifted by more than 0.015 Å within the cell.", "Formation energy: −0.329 eV per atom (−0.326).", "Volume: 32.01 Å³ per atom (31.91).", "Gap: 0.00 eV (0.00)."], "run_times": {"this_calculation": ["The learned potential PET-OMat, finite-difference Hessian to precondition DFT's relaxation (10 atoms): 9 s on 4 vCPUs (AMD EPYC)."]}}], "notes_on_the_results": {"notes": ["The crystal lies 76 meV per atom above another structure of this formula, one from our own calculations in space group Cc. That structure has a formation energy of −0.402 eV per atom and 33.9 Å³ per atom, and is listed with 10 atoms in its primitive cell. On its own mesh of k-points, that structure's gap is 0.5 eV in r²SCAN (a full calculation, which looks between those k-points, may find it up to 1 eV narrower, or closed).", "The relaxed crystal is itself among the listed phases, one from Alexandria.", "No lower state came from starting with parallel spins.", "Its electrons could fill whole bands, but these overlap the next by at least 0.92 eV."]}, "run_times": {"relaxation_and_ground_state": ["The learned potential PET-MAD, first guess at the structure, which DFT may not use (10 atoms): 11 s on 4 vCPUs (AMD EPYC).", "Our DFT code, r²SCAN single point, 2 runs (10 atoms): 15 s (36 k-points, spin-polarised) and 25 s (128 k-points, light settings) on 4 vCPUs (Intel Xeon).", "Our DFT code, r²SCAN single point, 3 runs (10 atoms): from 9 s (128 k-points, spin-polarised, light settings) to 17 s (288 k-points) on 16 vCPUs (Intel Xeon), summing to 40 s.", "Our DFT code, r²SCAN relaxation (10 atoms, 144 k-points, 5 steps): 13 s on 16 vCPUs (Intel Xeon).", "Our DFT code, r²SCAN single point with band energies (10 atoms, 144 k-points, bands at 216 k-points): 21 s on 16 vCPUs (Intel Xeon).", "Our DFT code, r²SCAN single point with density of states (10 atoms, 75 k-points, 600-point k-mesh for the density of states): 14 s on 16 vCPUs (Intel Xeon).", "Our DFT code, r²SCAN+SOC single point with density of states (10 atoms, 75 k-points, 600-point k-mesh for the density of states): 59 s on 16 vCPUs (Intel Xeon).", "Together these used 43 vCPU-minutes."]}}